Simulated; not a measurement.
{"formula": "Ag2NpSe3", "space_group": "P31m", "property": "refractive index and optical absorption", "method": {"name": "r²SCAN+rVV10 by independent particles, moved to HSE06's gap, without excitons, local fields, phonons or spin–orbit coupling", "program": "dft", "known_error": "We have no test on magnets, and in our tests on 54 other crystals with direct gaps over 1.2 eV, it missed the refractive index measured below the gap by 3% on average."}, "notes": ["Spin–orbit coupling, which is left out, splits a partly filled f shell, and may change the gap and this spectrum markedly.", "The onsets share the error of HSE06's gap. We have no test on such magnets, and in our tests on four magnetic dioxides of actinides HSE06 missed the measured gap by 0.3 eV on average.", "The remaining notes are on the crystal's structure and ground state.", "A partly filled 5f shell has several states in r²SCAN, and a calculation can end in one that is up to 0.1 eV per atom above the lowest, with another gap and another ranking of the magnetic orders.", "The ground state's moments on neptunium are the spins alone, without the orbital moments that spin–orbit coupling brings. The real moments on neptunium, and their order, may be quite different, or they may vanish.", "r²SCAN puts the filled 5f levels of neptunium too high and the empty ones too low, so the real gap may be much wider than r²SCAN's.", "r²SCAN+rVV10 can choose the wrong magnetic order, or give one to a crystal that really has none."], "caution": "Some of these results are doubtful; see the notes after them.", "values": {"refractive_index_at_long_wavelengths": 2.86, "electronic_permittivity": 8.17, "refractive_index_at_589_nm": 3.38, "refractive_index_at_589_nm_by_polarisation": {"across c": 3.51, "along c": 3.1}, "birefringence_at_long_wavelengths": 0.146, "birefringence_at_589_nm": 0.502, "abbe_number": null, "onset_of_direct_absorption_at_1_per_μm_eV": 1.71, "onset_above_band_gap_eV": 0.03, "onset_of_direct_absorption_at_10_per_μm_eV": 2.04, "direct_absorption_at_589_nm_per_μm": 12, "efficiency_of_an_ideal_solar_cell_0.5_μm_thick_by_direct_absorption_percent": 28.3}, "structure": {"cell": {"a": 7.222, "c": 6.837}, "sites": [["Ag", "1a", 0, 0, 0], ["Ag", "3c", 0.344, 0, 0.4371], ["Np", "2b", "1/3", "2/3", 0.8279], ["Se", "3c", 0.3581, 0, 0.0599], ["Se", "3c", 0.6686, 0, 0.6032]], "relaxed_in": "r²SCAN+rVV10", "starting_structure": "a calculated one from the Alexandria database"}, "ground_state": {"method": "r²SCAN+rVV10", "program": "dft", "energy_above_hull_meV_per_atom": 56, "magnetic_order": "antiferromagnetic"}, "notes_on_the_results": {"notes": ["Every transition is moved up by 0.85 eV, which makes the least direct gap 1.69 eV, as in HSE06. That is also its band gap.", "The transition across r²SCAN+rVV10's least direct gap is weak: its Kane energy 2|p|²/m is 0.01 eV, as a mean over polarisations (0.02 across c and 0.00 along c). The first transition at that point whose mean Kane energy is 1 eV or more lies 2.55 eV higher.", "The polarisations' onsets lie close together: their spread, from where one reaches 1 per μm to where all do, is 0.04 eV.", "Up to 9 eV, the mean ε₂, smoothed by 0.1 eV, has a peak of 8.7 at 4.0 eV.", "Light of 589 nm lies above the direct gap, so the index there is the real part of a complex one, which we haven't tested and which can change fast with the wavelength. The mean index doesn't rise from 656 nm to 486, where it is 3.34 and 3.17, so it has no Abbe number.", "Sunlight (AM1.5G) offers 22.8 mA/cm² above the band gap of 1.69 eV, of which a film 500 nm thick on a mirror, with no reflection at its front, absorbs 22.1. With only the radiative loss of a perfect absorber with that gap, a film's efficiency would be 28.3%. That is as uncertain as the absorption near the edge.", "The shift exceeds the gap that it corrects, so the strength of the absorption near the edge is uncertain. Where that absorption is strong, the index is uncertain too, even at long wavelengths. In a magnet one shift for all transitions is crude, and those within an ion's own shell, which colour many such crystals, are missing. Its magnetic order, with its orbitals, has less symmetry than the given structure, and so adds to any difference between polarisations. Domains, or warmth, would average that part out. With Np, spin–orbit coupling could lower the edge by anything from almost nothing to about 1.2 eV, and no value from this spectrum is corrected for that. If p, d or f levels of Np form a band edge, spin–orbit coupling mixes them, which can brighten a weak or forbidden transition, though not one that parity forbids. r²SCAN+rVV10 misplaces the f levels of Np, so the transitions from or to them are unreliable.", "The order of its spins splits polarisations that the given structure makes alike, so the spread of the onsets is unsure, and the birefringence may owe something to that order.", "The remaining notes are on the crystal's structure and ground state.", "In its magnetic order, a distortion shifts atoms by up to 0.01 Å, which is averaged out in the structure that is given."]}, "run_times": {"this_property": ["HSE06 single point with band energies, with its SCF unconverged (24 atoms, 18 k-points, bands at 7 k-points, spin-polarised): 5.8 min on 32 vCPUs (Intel Xeon).", "HSE06 single point with band energies, 2 runs (24 atoms, 18 k-points, bands at 7 k-points, spin-polarised): 59 to 60 min each on 32 vCPUs (Intel Xeon).", "PBEsol+U single point, with its SCF unconverged, 2 runs (24 atoms, 6 k-points, spin-polarised): 8.9 to 14 min each on 4 vCPUs (Intel Xeon).", "PBEsol+U single point (24 atoms, 6 k-points, spin-polarised): 2.3 min on 16 vCPUs (AMD EPYC).", "PBEsol+U single point (24 atoms, 6 k-points, spin-polarised): 4.3 min on 4 vCPUs (Intel Xeon).", "PBEsol+U search for the lowest filling of the orbitals (24 atoms, 6 k-points, spin-polarised, light settings): 16 min on 4 vCPUs (Intel Xeon).", "r²SCAN+rVV10 single point with independent-particle optics (24 atoms, 75 k-points, 160 empty bands, k·p interpolation between the k-points, spin-polarised): 1.9 h on 32 vCPUs (Intel Xeon).", "r²SCAN+rVV10 single point with independent-particle optics (24 atoms, 75 k-points, 1 k-point for the optics, 84 empty bands, spin-polarised): 23 min on 16 vCPUs (Intel Xeon).", "Together these used 136 vCPU-hours."]}}